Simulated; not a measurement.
{"formula": "Li4SeO5", "space_group": "C2/c", "property": "quasiparticle band gap", "method": {"name": "G₀W₀ from r²SCAN, without phonons or spin–orbit coupling, but for the values that name the coupling", "program": "dft", "known_error": "In our tests on 25 oxides such as SnO₂, CaO and LaAlO₃, G₀W₀ from r²SCAN missed 12 measured band gaps by 0.4 eV on average, either way, and lay 0.3 above 13 edges of absorption."}, "notes": ["For the gap with spin–orbit coupling, each band edge is moved as the coupling moves it in r²SCAN.", "Excitons absorb light below this gap: by some tens of meV in a covalent semiconductor, by up to several tenths of an eV in an oxide, and by 1 to 4 eV where molecular ions or separate groups, such as NO₂⁻ or VO₄³⁻, hold them.", "The DFT code gives the quasiparticle levels, and our own scripts extrapolate them in plane waves and k-points and interpolate them onto a denser mesh of k-points.", "Coordinates of k are in the reciprocal axes of the conventional cell."], "caution": "The crystal's structure or ground state is in some doubt; see the notes after the results.", "values": {"band_gap_eV": 6.28, "gap_type": "indirect", "valence_top_at": "near k = (0.39, 0, 0.11)", "conduction_bottom_at": "Γ", "least_direct_gap_eV": 6.4, "least_direct_gap_at": "near k = (0.11, 0, −0.03)", "numerical_error_eV": 0.07, "quasiparticle_weight_at_valence_top": 0.79, "quasiparticle_weight_at_conduction_bottom": 0.84, "gap_between_the_same_states_in_r²SCAN_eV": 3.47, "gap_between_the_same_states_with_bare_exchange_eV": 13.9, "band_gap_with_spin_orbit_eV": 6.28, "least_direct_gap_with_spin_orbit_eV": 6.4}, "structure": {"cell": {"a": 8.692, "b": 5.725, "c": 7.797, "beta": 98.22}, "sites": [["Li", "8f", 0.1063, 0.1717, 0.4432], ["Li", "8f", 0.1984, 0.3354, 0.1464], ["Se", "4e", 0, 0.6714, 0.25], ["O", "4e", 0, 0.3711, 0.25], ["O", "8f", 0.0889, 0.1785, 0.9265], ["O", "8f", 0.178, 0.3288, 0.6596]], "relaxed_in": "r²SCAN", "starting_structure": "a calculated one from the Materials Project"}, "ground_state": {"method": "r²SCAN", "program": "dft", "energy_above_hull_meV_per_atom": 0, "band_gap_eV": 3.47, "magnetic_order": "none"}, "notes_on_the_results": {"notes": ["On 32 k-points, with the screening and the empty bands cut off at 100 eV, G₀W₀'s gap is an unconverged 6.06 eV. Extrapolating the mesh, from 16 and 32 points, changes that by −0.01 eV. Extrapolating the basis, by runs with harder PAW files and cutoffs of up to 260 eV on a coarser mesh, and by a remainder that is fitted to higher cutoffs in small cells, changes it by +0.23 eV. An edge lies between the mesh's points, where the correction is interpolated. The numerical error is about ±0.07 eV, mostly from the basis.", "Spin–orbit coupling changes r²SCAN's gap by under 0.02 eV.", "The remaining notes are on the crystal's structure and ground state.", "Learned potentials relaxed some other structures of this formula and put them higher, and DFT didn't calculate them, so one may still be lower."]}, "run_times": {"this_property": ["G₀W₀@r²SCAN quasiparticle energies with their ground state, 4 runs (20 atoms): from 20 s (4 k-points, 494 bands, 100 eV screening cutoff) to 55 s (4 k-points, 982 bands, 165 eV screening cutoff) on 4 vCPUs (Intel Xeon), summing to 2.7 min.", "G₀W₀@r²SCAN quasiparticle energies with their ground state, 2 runs (20 atoms): 25 s (4 k-points, 1,886 bands, 260 eV screening cutoff) and 36 s (32 k-points, 494 bands, 100 eV screening cutoff) on 16 vCPUs (Intel Xeon).", "r²SCAN single point with band energies, 2 runs (20 atoms, 48 k-points): 9 s (bands at 4 k-points) and 19 s (bands at 2 k-points) on 4 vCPUs (Intel Xeon).", "r²SCAN+SOC single point with band energies (20 atoms, 48 k-points, with a search for the band edges over many further k-points): 9 s on 16 vCPUs (AMD EPYC).", "Together these used 31 vCPU-minutes."]}}